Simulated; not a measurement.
{"formula": "Ba5Ta4O15", "space_group": "P-3m1", "property": "point defect", "of": {"defect": "Nd on Ba's site", "site": ["Ba", "2d", "1/3", "2/3", 0.2114]}, "method": {"name": "r²SCAN supercell at one k-point, searched from several starting structures in PBEsol, relaxed in VASP, given its energies by single points in our DFT code, corrected for its size, and set against HSE06's band edges, with the 4f electrons of Nd held in the core, as many as Nd³⁺ has", "program": "VASP 6.6.1 for the supercells' structures, with our DFT code for their energies, our DFT code for the band edges and the permittivity, and pydefect 0.10.1 for the correction", "known_error": "This sort of defect wasn't checked systematically, but donors' levels deeper than 0.1 eV were 0.4 eV from measured ones on average, and anion vacancies' 0.6 eV; any level at which the 4f shell of Nd gains or loses an electron is missing, and so is any charge that needs one; formation energies were 0.5 eV off for Schottky and Frenkel pairs, nearly all in halides, and a like calculation of neutral oxygen vacancies was 0.8 eV off. All those tests but the oxygen vacancies' had VASP's energies for the supercells, and not our DFT code's. The cells weren't relaxed again in our DFT code, which would usually change the energies only slightly."}, "notes": ["Places off the site weren't searched at a charge of +1, and so small an ion may lie lower at one. Only the nearest neighbours are listed, so longer bonds may be left out. In such a compound of Ta, HSE06's gap may be too wide as well as too narrow, and the levels' depths err with it. The edges' error also passes into the formation energies of charged states, and of those with a shallow or localised carrier.", "The remaining notes are on the crystal's structure and ground state.", "In a wide-gap oxide of Ti, V, Nb, Ta, Mo or W, the gap in r²SCAN is typically 0 to 15% below the measured edge of absorption, by our tests.", "With spin–orbit coupling a gap in r²SCAN is usually too narrow, so it needn't be nearer the real one than the gap without."], "caution": "Some of these results are doubtful; see the notes after them.", "values": {"host_band_gap_eV": 4.53, "stable_charges": [1, 0], "further_charges_may_be_stable": true, "transition_levels": [{"charges": "+1/0", "above_valence_band_eV": null, "below_conduction_band_eV": null}], "formation_energy_with_fermi_level_at_valence_band_top_eV": {"+1": -3.56, "0": null}, "formation_energy_with_fermi_level_in_mid_gap_eV": -1.29, "growth_for_these_energies": {"favours_the_defect": "most", "chemical_potentials_from_elements_at_0_K_eV": {"Nd": -2.2, "Ba": -1.82}, "in_equilibrium_with": ["elemental Ta", "solid Nd₃TaO₇", "solid NdTaO₄ from the Materials Project"]}}, "structure": {"cell": {"a": 5.8, "c": 11.85}, "sites": [["Ba", "1a", 0, 0, 0], ["Ba", "2d", "1/3", "2/3", 0.2114], ["Ba", "2d", "1/3", "2/3", 0.5681], ["Ta", "2c", 0, 0, 0.3137], ["Ta", "2d", "1/3", "2/3", 0.8962], ["O", "3e", 0.5, 0, 0], ["O", "6i", 0.1633, 0.8367, 0.3859], ["O", "6i", 0.1689, 0.8311, 0.8093]], "relaxed_in": "r²SCAN", "starting_structure": "a measured one from the Crystallography Open Database"}, "ground_state": {"method": "r²SCAN", "program": "our DFT code", "energy_above_hull_meV_per_atom": 0, "magnetic_order": "none"}, "notes_on_the_results": {"notes": ["Charges from +1 to −1 were calculated, in a supercell of 72 atoms whose images lie 10.0 Å apart. There, at one mean-value k-point, away from Γ, VASP relaxed ten defect structures with PBEsol, and then, with r²SCAN, the best at each charge that the defect held. A relaxation stops, often at its first step in the second functional, once it is predicted to gain under 4 meV more in the first or 8 meV in the second, and that gain is counted. One that runs out of steps may have up to 50 meV left. The size correction (after Kumagai and Oba) uses a static permittivity of 19 to 49 by axis. Of three sites it is on the one that is lowest at a charge of +1, by 0.49 and 0.59 eV in PBEsol. Its other charges were started only there, and on another site its levels may differ.", "Aligned by the mean electrostatic potential, HSE06's valence-band top lies 0.70 eV below r²SCAN's, and its conduction-band bottom 0.24 eV above r²SCAN's, whose gap is 3.58 eV with the supercell's settings. These values leave out spin–orbit coupling, which narrows the ground state's gap by 0.11 eV. Unless it is said below, a deep level stays put while those edges move, so its depth changes by that edge's shift.", "The formation energies and levels are from single points in our DFT code with r²SCAN, at the same k-point, on the structures that VASP relaxed: the perfect cell's and the defect's at charges of +1 and 0. The elements' energies are our DFT code's too, as the chemical potentials are. The structures, the spins, the orbitals that decide which states count, the trapped electron's binding and the band masses are VASP's. So are r²SCAN's own gap and band edges above. Our DFT code holds the 4f electrons of Nd in the core too, with an f projector that was set by agreement with VASP.", "The level (+1/0) isn't settled: at a charge of 0, the search for a trapped electron found only one that has at most a quarter of its orbital on any one atom, and whose depth this method can't give. Such a carrier can still be a small polaron that one atom shares with its neighbours. By r²SCAN or r²SCAN+rVV10, with the self-interaction taken out, most that we examined had over two thirds of their orbital on seven atoms. It isn't known whether the defect can turn negative.", "At a charge of +1, it has 11 O at 2.34 to 3.20 Å, where Ba had 12 O at 2.68 to 3.01 Å (of which 1 O is now 3.22 Å away).", "The 4f electrons of Nd are held in the core, so any band edge, level or trapping that they would bring is left out. At a charge of −1 the extra electrons spread widely from each of the search's usual starting structures that settled in PBEsol, whose conduction band lies too low. So four distorted starting structures were relaxed again at a k-point where that band lies 0.18 eV higher. None gave a settled structure with those electrons localised in the gap. A DX centre isn't ruled out.", "These further numbers aren't settled. A state at a charge of 0 isn't counted, since a carrier might trap itself more deeply. If it is counted, then by r²SCAN's own states, at +1 and 0, (+1/0) lies 0.02 eV below the conduction-band bottom. A carrier in a wide orbital is counted from its band edge there, and moves with it from r²SCAN to HSE06. The energy of an electron in a wide orbital depends on the cell. At its one k-point, the perfect crystal's lowest empty level lies 0.09 eV above the conduction-band bottom. At a charge of 0 the search for a trapped electron found one that is bound by 0.34 eV, but only 20% of it lies on its leading atom. The distortion that traps the electron costs 0.57 eV, so that its light would peak at 3.62 eV.", "These numbers aren't settled, and are only for information. With the Fermi level at the valence-band top, the formation energy came out at 0.96 eV or less at a charge of 0. A bound isn't a run's energy, but that of the next charge with a weakly bound carrier added.", "O₂ is taken as no richer than at 1000 K and 1 bar, and all else is at 0 K. With the Fermi level less than 3.56 eV above the valence-band top its energy is below zero, so it would form until it had pushed the Fermi level back."]}, "run_times": {"this_property": ["Our DFT code, HSE06 single point with band energies (24 atoms, 36 k-points, bands at 1 k-point): 71 s on 16 vCPUs (AMD EPYC).", "Our DFT code, r²SCAN single point with band energies (24 atoms, 75 k-points, bands at 4 k-points): 15 s on 4 vCPUs (AMD EPYC).", "Our DFT code, r²SCAN DFPT Γ-point phonons, permittivity and Born charges with their ground state (24 atoms, 36 k-points, further k-points of its own for the field's response): 56 s on 16 vCPUs (AMD EPYC).", "pydefect, finite-size charge corrections, 16 runs: 2 to 4 s each on 4 vCPUs, summing to 42 s.", "Our DFT code, r²SCAN single point, 2 runs (72 atoms, 1 k-point): 14 s (charged cell) and 18 s (spin-polarised) on 16 vCPUs (Intel Xeon).", "Our DFT code, r²SCAN single point (72 atoms, 1 k-point): 20 s on 4 vCPUs (Intel Xeon).", "Its runs, timed or not, include those on the perfect crystal, and any on an element, but not those behind its hull of competing phases."]}}